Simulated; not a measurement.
{"formula": "Sr2VS4", "space_group": "Pnn2", "property": "refractive index and optical absorption", "method": {"name": "r²SCAN+rVV10 by independent particles, moved to HSE06's gap, without excitons, local fields, phonons or spin–orbit coupling", "program": "dft", "known_error": "We have no test on magnets, and in our tests on 54 other crystals with direct gaps over 1.2 eV, it missed the refractive index measured below the gap by 3% on average."}, "notes": ["HSE06 can open a false gap in a magnetic chalcogenide, pnictide or intermetallic compound of V, Cr, Fe, Co or Ni that is really a metal, or make a real gap far too wide: in one of our tests three times the measured one.", "The onsets share the error of HSE06's gap. In our tests on 44 magnetic insulators of 3d metals, HSE06 missed the measured gap, mostly an edge of absorption, by 0.7 eV on average, and was usually too wide.", "Coordinates of k are in the reciprocal axes of the conventional cell.", "The remaining notes are on the crystal's structure and ground state.", "Without a U, the gap in r²SCAN+rVV10 of a compound with moments on an open d shell can be several times too narrow.", "r²SCAN+rVV10 can choose the wrong magnetic order, or give one to a crystal that really has none."], "caution": "Some of these results are doubtful; see the notes after them.", "values": {"refractive_index_at_long_wavelengths": 2.42, "electronic_permittivity": 5.86, "refractive_index_at_589_nm": 1.57, "refractive_index_at_589_nm_by_polarisation": {"along a": 1.56, "along b": 1.44, "along c": 1.72}, "birefringence_at_long_wavelengths": 0.11, "birefringence_at_589_nm": 0.279, "abbe_number": null, "onset_of_direct_absorption_at_1_per_μm_eV": 1.77, "onset_above_band_gap_eV": 0.01, "onset_of_direct_absorption_at_10_per_μm_eV": 1.82, "direct_absorption_at_589_nm_per_μm": 13, "efficiency_of_an_ideal_solar_cell_0.5_μm_thick_by_direct_absorption_percent": 25.9}, "structure": {"cell": {"a": 9.695, "b": 10.181, "c": 7.206}, "sites": [["Sr", "2a", 0, 0, 0], ["Sr", "2b", 0, 0.5, 0.449], ["Sr", "4c", 0.2456, 0.1903, 0.527], ["V", "4c", 0.2447, 0.7751, 0.5187], ["S", "4c", 0.0605, 0.784, 0.3365], ["S", "4c", 0.0666, 0.2761, 0.8515], ["S", "4c", 0.2388, 0.5817, 0.6611], ["S", "4c", 0.2403, 0.9313, 0.7353]], "relaxed_in": "r²SCAN+rVV10", "starting_structure": "a calculated one from the Open Quantum Materials Database"}, "ground_state": {"method": "r²SCAN+rVV10", "program": "dft", "energy_above_hull_meV_per_atom": 92, "magnetic_order": "ferromagnetic", "kind_of_order_is_decided_in_this_method": false}, "notes_on_the_results": {"notes": ["Every transition is moved up by 1.44 eV, which makes the least direct gap 1.77 eV, as in HSE06. That is also its band gap.", "The transition across r²SCAN+rVV10's least direct gap, at the zone-boundary point k = (0.5, 0.5, 0.5), is forbidden or nearly so: its Kane energy 2|p|²/m is under 0.01 eV. The first transition at that point whose mean Kane energy is 1 eV or more lies 2.38 eV higher. But absorption is strong just above that gap, so the transition across the least direct gap doesn't describe the edge.", "The polarisations' onsets lie close together: their spread, from where one reaches 1 per μm to where all do, is 0.02 eV.", "Up to 9 eV, the mean ε₂, smoothed by 0.1 eV, has peaks of 7.0 at 1.9 eV, 1.4 at 2.7 eV and 7.8 at 5.4 eV.", "Light of 589 nm lies above the direct gap, so the index there is the real part of a complex one, which we haven't tested and which can change fast with the wavelength. The mean index doesn't rise from 656 nm to 486, where it is 3.17 and 2.50, so it has no Abbe number.", "Sunlight (AM1.5G) offers 20.5 mA/cm² above the band gap of 1.77 eV, of which a film 500 nm thick on a mirror, with no reflection at its front, absorbs 19.2. With only the radiative loss of a perfect absorber with that gap, a film's efficiency would be 25.9%. That is as uncertain as the absorption near the edge.", "The shift exceeds the gap that it corrects, so the strength of the absorption near the edge is uncertain. Where that absorption is strong, the index is uncertain too, even at long wavelengths. In a magnet one shift for all transitions is crude, and those within an ion's own shell, which colour many such crystals, are missing.", "The remaining notes are on the crystal's structure and ground state.", "The crystal's relaxation began in space group Ama2 with 14 atoms in the primitive cell, and didn't keep that symmetry."]}, "run_times": {"this_property": ["HSE06 single point with band energies (28 atoms, 12 k-points, bands at 6 k-points, spin-polarised): 80 s on 32 vCPUs (AMD EPYC).", "r²SCAN+rVV10 single point with independent-particle optics (28 atoms, 54 k-points, 305 bands, k·p interpolation between the k-points, spin-polarised): 2.8 min on 16 vCPUs (AMD EPYC).", "r²SCAN+rVV10 single point with independent-particle optics (28 atoms, 54 k-points, 1 k-point for the optics, 95 empty bands, spin-polarised): 2.5 min on 16 vCPUs (AMD EPYC).", "Together these used 2.1 vCPU-hours."]}}